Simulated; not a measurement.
{"formula": "ZnIn2SeS3", "space_group": "P1", "property": "orbital make-up of the electronic states", "method": {"name": "r²SCAN+rVV10, with Löwdin's projections of the states", "program": "our DFT code", "known_error": "In our tests on 61 crystals, our DFT code and VASP agreed within 0.05 eV on a centre and 1 point on a share nine times in ten, but another choice of orbitals often changes a share by 10 to 60% of itself, and typically moves a centre by 0.1 eV, or by 0.3 for an early metal's d and 0.7 for a metal's p."}, "notes": ["Our DFT code projects the states on free atoms' orbitals, made orthogonal by Löwdin's method, and our own script averages over energy, so counts and shares are approximate.", "A shell's centre is the mean energy of the middle 80% of its filled states, over all its element's atoms, and its marks are the means around their 10% and 90% points. Its count includes its share of the bonds, so a formally empty shell has one too.", "In our tests against measurement (in arXiv:1505.05245 and arXiv:2007.11150), r²SCAN put the d states of Zn and Cd 1.6 to 3.2 eV too high.", "Energies are from the valence-band top, and states are counted down to −17 eV. A shell may have gaps between its marks, so its centre is a mean and needn't be a level. Weight in a distant band can pull a mark far out, and the centre too.", "The shares of the highest filled and the lowest empty state are means over any states that are degenerate with them. Those within 0.3 eV can differ, since a flatter band nearby can outweigh that state.", "The rest of the states lies in shells that aren't named, such as most elements' outer s, or in no orbital, as between the atoms. Most metals' empty p shells aren't projected on, so their neighbours' counts and shares take in part of that weight.", "These states are calculated without spin–orbit coupling, which would split In 5p and Se 4p.", "The remaining notes are on the crystal's structure and ground state.", "The gap in r²SCAN+rVV10 is typically 20 to 30% too narrow, by our tests."], "values": {"filled_shells": {"Zn 3d": {"electrons_per_atom": 10.0, "centre_eV": -6.15, "lower_mark_eV": -6.3, "upper_mark_eV": -5.4}, "In 5s": {"electrons_per_atom": 1.0, "centre_eV": -6.16, "lower_mark_eV": -12.7, "upper_mark_eV": -3.5}, "In 5p": {"electrons_per_atom": 1.6, "centre_eV": null, "lower_mark_eV": null, "upper_mark_eV": -1.5}, "Se 4p": {"electrons_per_atom": 4.6, "centre_eV": -2.02, "lower_mark_eV": -4.9, "upper_mark_eV": -0.5}, "S 3p": {"electrons_per_atom": 4.8, "centre_eV": -2.34, "lower_mark_eV": -5.2, "upper_mark_eV": -0.7}}, "shares_within_0.3_eV_of_the_valence_band_top_percent": {"S 3p": 57, "Se 4p": 35, "Zn 3d": 2, "In 5p": 2, "the rest": 4}, "shares_within_0.3_eV_of_the_conduction_band_bottom_percent": {"In 5s": 38, "S 3p": 20, "Se 4p": 9, "In 5p": 1, "the rest": 31}, "shares_of_the_highest_filled_state_percent": {"S 3p": 52, "Se 4p": 41, "Zn 3d": 2, "In 5p": 1, "the rest": 3}, "shares_of_the_lowest_empty_state_percent": {"In 5s": 40, "S 3p": 17, "Se 4p": 9, "the rest": 35}}, "structure": {"cell": {"a": 5.517, "b": 5.527, "c": 6.79, "alpha": 113.39, "beta": 113.33, "gamma": 90.5}, "sites": [["Zn", "1a", 0, 0, 0], ["In", "1a", 0.5049, 0.492, 0.9967], ["In", "1a", 0.7464, 0.2371, 0.4915], ["Se", "1a", 0.1351, 0.6498, 0.7246], ["S", "1a", 0.3532, 0.3751, 0.2514], ["S", "1a", 0.6205, 0.0905, 0.744], ["S", "1a", 0.9047, 0.8644, 0.2512]], "relaxed_in": "r²SCAN+rVV10", "starting_structure": "a calculated one from the Open Quantum Materials Database"}, "ground_state": {"method": "r²SCAN+rVV10", "program": "our DFT code", "energy_above_hull_meV_per_atom": 25, "magnetic_order": "none"}, "notes_on_the_results": {"notes": ["Part of In 5p lies far down, among the s bands, which pull its lower mark down to −12.5 eV, and can pull its centre too, which comes out at −5.50 eV, so neither is given as a value."]}, "run_times": {"this_property": ["Our DFT code, r²SCAN+rVV10 single point with density of states (7 atoms, 5×5×5 k-mesh, 1,210-point k-mesh for the density of states): 53 s on 16 vCPUs (AMD EPYC)."]}}